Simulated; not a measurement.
{"formula": "C14H20N2O10", "space_group": "P-1", "property": "refractive index and optical absorption", "method": {"name": "r²SCAN+rVV10 by independent particles, moved to HSE06's gap, without excitons, local fields, phonons or spin–orbit coupling", "program": "dft", "known_error": "In our tests on three crystals of molecules or rare-gas atoms the refractive index was 6 to 9% too high, partly because their relaxed cells are denser than the measured ones."}, "notes": ["Local fields, which are strong in a molecule or a molecular ion, would lower the index most along its bonds, and can halve the birefringence, though they hardly changed a carbonate's.", "The onsets rest on HSE06's gap, which is too narrow in such crystals, and leave out excitons, which lower a real edge and so take back much of that error, or reverse it. In our two tests, that gap lay 0.3 and 0.4 eV above the measured edge of absorption.", "Coordinates of k are in the reciprocal axes of the conventional cell.", "The remaining notes are on the crystal's structure and ground state.", "In a crystal of molecules, the gap in r²SCAN+rVV10 was typically 35 to 45% narrower than by G₀W₀ in our tests."], "values": {"refractive_index_at_long_wavelengths": 1.69, "electronic_permittivity": 2.86, "refractive_index_at_589_nm": 1.73, "refractive_index_at_589_nm_by_polarisation": {"at 33° from c": 1.6, "at 41° from a": 1.76, "at 24° from b": 1.81}, "birefringence_at_long_wavelengths": 0.182, "birefringence_at_589_nm": 0.207, "abbe_number": 25, "onset_of_direct_absorption_at_1_per_μm_eV": 3.75, "onset_above_band_gap_eV": 0.02, "onset_of_direct_absorption_at_10_per_μm_eV": 3.84, "direct_absorption_at_589_nm_per_μm": 0, "efficiency_of_an_ideal_solar_cell_0.5_μm_thick_by_direct_absorption_percent": 0.4}, "structure": {"cell": {"a": 4.985, "b": 8.177, "c": 9.688, "alpha": 78.17, "beta": 88.42, "gamma": 84.03}, "sites": [["C", "2i", 0.0488, 0.3307, 0.498], ["C", "2i", 0.159, 0.613, 0.4199], ["C", "2i", 0.2138, 0.4425, 0.4156], ["C", "2i", 0.244, 0.155, 0.2541], ["C", "2i", 0.4035, 0.6213, 0.1209], ["C", "2i", 0.4696, 0.2132, 0.3284], ["C", "2i", 0.431, 0.4903, 0.7592], ["H", "2i", 0.0787, 0.197, 0.5002], ["H", "2i", 0.0619, 0.9716, 0.228], ["H", "2i", 0.1793, 0.439, 0.12], ["H", "2i", 0.2257, 0.9365, 0.9367], ["H", "2i", 0.2885, 0.1217, 0.8796], ["H", "2i", 0.2817, 0.7051, 0.3609], ["H", "2i", 0.2662, 0.5564, 0.809], ["H", "2i", 0.3399, 0.4088, 0.7012], ["H", "2i", 0.3455, 0.8095, 0.731], ["H", "2i", 0.4973, 0.1348, 0.4343], ["O", "2i", 0.0995, 0.2536, 0.1676], ["O", "2i", 0.182, 0.0343, 0.8619], ["O", "2i", 0.2143, -0.005, 0.2884], ["O", "2i", 0.2037, 0.5588, 0.0718], ["O", "2i", 0.4586, 0.7634, 0.0682], ["N", "2i", 0.4217, 0.3881, 0.3319]], "relaxed_in": "r²SCAN+rVV10", "starting_structure": "a measured one from the Crystallography Open Database"}, "ground_state": {"method": "r²SCAN+rVV10", "program": "dft", "energy_above_hull_meV_per_atom": 168, "magnetic_order": "none"}, "notes_on_the_results": {"notes": ["Every transition is moved up by 0.85 eV, which makes the least direct gap 3.75 eV, as in HSE06. That is also its band gap, to within 0.02 eV.", "The transition across r²SCAN+rVV10's least direct gap, at the zone-boundary point k = (0, 0.5, 0.5), is weak: its Kane energy 2|p|²/m is 0.33 eV, as a mean over polarisations. The first transition at that point whose mean Kane energy is 1 eV or more lies 1.24 eV higher. But absorption is strong just above that gap, so the transition across the least direct gap doesn't describe the edge.", "Some polarisation reaches 1 per μm at 3.75 eV, and at 3.95 eV all of them do, a spread of 0.21 eV. The first polarisation lies at 17° from b and the last at 35° from c, 75° apart.", "Up to 11 eV, the mean ε₂, smoothed by 0.1 eV, has 6 peaks, of which the lowest in energy and the most prominent are 1.0 at 3.9 eV, 3.7 at 5.0 eV, 1.3 at 6.1 eV and 2.1 at 7.9 eV.", "The remaining notes are on the crystal's structure and ground state.", "Its volume ends 8% smaller than in the measured structure from which it began. The calculation leaves out thermal and zero-point expansion."]}, "run_times": {"this_property": ["HSE06 single point with band energies (46 atoms, 30 k-points, bands at 9 k-points): 31 s on 16 vCPUs (AMD EPYC).", "r²SCAN+rVV10 single point with independent-particle optics (46 atoms, 48 k-points, 24-point k-mesh for the optics, 174 bands, k·p interpolation between the k-points): 29 s on 16 vCPUs (AMD EPYC).", "r²SCAN+rVV10 single point with independent-particle optics (46 atoms, 48 k-points, 1 k-point for the optics, 62 empty bands): 22 s on 16 vCPUs (AMD EPYC).", "Together these used 22 vCPU-minutes."]}}